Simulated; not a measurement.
{"material": "amorphous In₅Se₅₅Te₄₀", "family": "selector and phase-change alloys", "design": {"base": "Se", "second": "In", "second_percent": 5, "third": "Te", "third_percent": 40, "fourth": null, "fourth_percent": 0}, "nominal_atomic_percent": {"In": 5.0, "Se": 55.0, "Te": 40.0}, "method": "One cell of this glass. A learned potential (a NEP) made a melt of about 100 atoms at 1400 K. The DFT code then cooled it on r²SCAN+rVV10's own forces, from 1200 to 300 K at 14 K/ps under 0.3 GPa, at Γ, with large-core PAW datasets, a cutoff of 300 eV, a smearing of 0.15 eV, steps of 10 fs and a loose convergence of the electrons. It then relaxed the atoms and the volume at 0 K, with its usual datasets. One cell's values scatter about the glass's. The load was chosen to bring six trial glasses near their measured densities when a learned potential cooled them. So fast a quench leaves more disorder than a real glass has, and the composition may really crystallise or unmix. The DFT code calculated the cells in r²SCAN+rVV10 at Γ, without spin. A cell counts as relaxed if no force is over 0.15 eV/Å. A learned potential proposes how the ions follow a strain or a field, and directions in which it slides are pinned. That can leave one cell's modulus a fifth too high. The moduli are Voigt's averages, an upper bound. Neighbours are counted within 0.4 Å of the sum of their covalent radii but not across four-membered rings, and their means are over the atoms. The mean bond length averages each kind of bond's median. The formation energy is from the elements' crystals, in the same build and at the same cutoff but on their own k-meshes, with no correction. The electrons' responses are plain r²SCAN's. ε∞ and the Born charges are by perturbation theory, on a shifted 2×2×2 mesh. The spectrum is the DFT code's, of independent electrons on a 2×2×2 mesh, with the empty bands raised by HSE06's shift. Tauc's line is fitted where α is 100,000 to 400,000 per cm. The index is at 1550 nm, from that spectrum alone. The index leaves out the defects' absorption, below the Tauc gap or under 0.25 eV in r²SCAN. From that cut up to the foot of the range of Tauc's fit, or to 0.2 eV above the cut if that is higher, ε₂ is capped by a curve of Tauc's form, (1 − cut/E)², which is scaled to meet the spectrum there, so that ε₂ falls to zero with no step. That shape is a choice. The cut, and the share of ε₂ that the cap keeps, are the whole glass's. A nearly gapless cell's index can be a fifth from the others'. In plain r²SCAN this cell's gap is 0.83 eV at Γ, but 0.76 eV on the spectrum's mesh, so a gap at Γ overstates its band gap.", "check_against_measurements": "None of these values has been checked against measurements.", "atoms_in_the_cell": {"In": 6, "Se": 55, "Te": 40}, "density_g_per_cm3": 5.124, "youngs_modulus_gpa": null, "mean_coordination": 2.297, "mean_bond_length_angstrom": 2.603, "formation_energy_ev_per_atom": -0.005, "static_dielectric_constant": 16.258, "refractive_index": 3.441, "tauc_gap_ev": null, "bulk_modulus_gpa": null, "shear_modulus_gpa": null, "electronic_dielectric_constant": 11.144, "hse06_gap_between_levels_at_gamma_ev": 1.208, "failures": [], "structure_relaxed_by_dft": {"cubic_cell_side_angstrom": 14.865, "positions_angstrom": {"In": [[9.993, 1.268, 3.365], [8.718, 12.813, 4.658], [13.615, 2.141, 3.637], [1.195, 5.27, 3.716], [11.353, 4.078, 5.937], [7.212, 11.159, 7.96]], "Se": [[4.083, 0.867, 0.846], [8.471, 12.878, 11.07], [10.761, 11.699, 5.858], [8.582, 6.335, 11.974], [3.18, 11.512, 9.361], [12.956, 8.442, 5.754], [0.887, 0.991, 2.75], [2.361, 3.645, 8.088], [13.071, 12.78, 8.766], [7.997, 8.486, 2.364], [1.219, 13.652, 5.932], [9.374, 7.793, 5.785], [6.234, 13.628, 2.482], [10.909, 5.773, 7.811], [13.116, 0.084, 0.763], [0.323, 9.1, 5.944], [14.571, 1.187, 9.998], [5.383, 3.506, 6.28], [0.698, 13.512, 12.65], [6.043, 3.842, 10.454], [9.14, 12.827, 8.825], [6.597, 11.513, 5.421], [12.022, 2.121, 1.524], [0.252, 13.83, 9.485], [3.458, 0.111, 8.079], [4.931, 13.626, 6.659], [7.041, 8.791, 9.314], [14.038, 6.216, 10.28], [10.169, 9.997, 11.299], [0.157, 5.204, 1.274], [12.152, 0.491, 5.124], [3.132, 3.497, 3.398], [12.673, 7.378, 3.663], [2.554, 7.439, 3.162], [5.676, 4.002, 0.2], [10.077, 3.907, 3.782], [11.891, 1.764, 7.118], [11.297, 9.051, 2.672], [3.936, 8.711, 4.603], [2.83, 1.987, 12.26], [14.093, 4.209, 5.133], [10.094, 13.559, 2.571], [0.882, 13.327, 0.257], [11.569, 13.752, 14.349], [5.723, 7.949, 1.406], [7.111, 9.815, 13.046], [8.189, 0.367, 11.558], [8.471, 10.655, 1.749], [4.999, 6.901, 12.613], [8.224, 1.865, 1.301], [8.166, 0.55, 5.348], [7.585, 3.458, 6.909], [13.672, 10.24, 11.736], [9.294, 2.956, 9.594], [12.656, 10.582, 1.541]], "Te": [[4.639, 10.201, 1.592], [1.253, 7.436, 9.51], [2.205, 0.977, 4.929], [3.85, 5.749, 14.593], [7.843, 5.062, 9.001], [4.16, 5.535, 10.629], [5.689, 7.245, 7.846], [3.428, 10.071, 7.191], [12.044, 14.607, 11.963], [5.479, 12.274, 10.197], [2.101, 2.025, 14.721], [4.961, 5.111, 4.22], [11.574, 4.128, 9.723], [6.794, 7.83, 5.279], [12.507, 7.494, 13.676], [0.301, 4.14, 11.414], [6.109, 0.828, 3.81], [5.398, 11.398, 13.975], [1.399, 7.651, 13.439], [6.254, 0.501, 13.213], [13.971, 10.464, 9.164], [8.655, 6.886, 14.685], [14.766, 2.54, 7.818], [10.656, 7.535, 11.204], [0.841, 10.342, 3.715], [3.23, 12.216, 5.261], [1.175, 10.287, 12.756], [9.461, 10.445, 13.996], [9.851, 9.821, 7.289], [8.032, 14.442, 0.411], [5.513, 0.284, 9.535], [11.343, 2.31, 12.505], [14.685, 7.687, 0.904], [11.051, 5.603, 0.156], [7.213, 5.123, 1.847], [3.199, 13.187, 1.097], [13.655, 3.475, 13.579], [2.94, 14.295, 11.886], [13.655, 12.091, 3.372], [1.912, 5.984, 7.226]]}}, "notes_on_the_results": {"why_null": "Values of tauc_gap_ev that aren't known to be sound are left out. Values of youngs_modulus_gpa, bulk_modulus_gpa and shear_modulus_gpa that aren't known to be sound are left out."}, "run_times": ["melt and quench on a learned NEP in LAMMPS, and an anneal on PET-MAD-S 1.6, of which only 4 hot melts are used here, 6 runs (99 to 101 atoms): 825 to 1,282 s each on 4 vCPUs (AMD EPYC).", "r²SCAN+rVV10 dynamics in the DFT code, for one of a quench's four stages, 16 runs (99 to 101 atoms): 184 to 269 s each on one H100.", "r²SCAN+rVV10 relaxation, 4 runs (99 to 101 atoms): 126 to 259 s each on 8 vCPUs (AMD EPYC).", "r²SCAN optical spectrum and HSE06 levels in the DFT code, 4 runs (99 to 101 atoms): 155 to 261 s each on 16 vCPUs (AMD EPYC).", "r²SCAN+rVV10 elastic constants in the DFT code, with the ions' moves proposed by the learned potential PET-MAD-S 1.6, 4 runs (99 to 101 atoms): 365 to 943 s each on 16 vCPUs (Intel Xeon).", "r²SCAN response to a field in the DFT code, 2 runs (101 atoms): 22 to 32 s each on one H100.", "r²SCAN+rVV10 force constants in the DFT code, along moves proposed by the learned potential PET-MAD-S 1.6, 2 runs (101 atoms): 170 to 185 s each on 16 vCPUs (AMD EPYC, Intel Xeon)."]}